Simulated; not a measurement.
{"formula": "La2Au5Al3", "space_group": "Ibam", "property": "relaxed structure and formation energy", "method": {"name": "r²SCAN", "program": "our DFT code", "known_error": "On alloys and other crystals with few anions or none in our tests, it missed measured formation enthalpies by 0.05 eV per atom and volumes by 1.5% on average. Its competing phases and elements may have used any of our builds. Put on one zero, their energies agreed within 0.13 meV per atom in nine of ten, but about one magnetic run in fifty ended in another state."}, "notes": ["A learned potential took the relaxation's first steps, and DFT finished it. No distortion of lower symmetry was looked for, except any that an order of spins or orbitals brings, so the crystal may be unstable against one.", "The values with spin–orbit coupling rest on a further run, with no atom moved. All the others leave it out. In our tests on six compounds, our DFT code and VASP differed by 0.01 eV per atom on average in the coupling's effect on the formation energy.", "The hull is built from a list of measured and predicted phases of these elements, in the same method. Most of those were relaxed by a learned potential and then loosely by DFT, which in a few left the potential's cell as it was.", "In our tests the cohesive energies of 22 transition metals missed by 0.4 eV per atom on average, and a compound carries its elements' errors in proportion.", "The states at the Fermi level are averaged over about 0.1 eV.", "A label such as Au1 counts that element's sites, in the structure's order.", "The formation energy is relative to double hcp La, fcc Au and fcc Al.", "Our list of phases has no other structure of this formula, so none was compared."], "values": {"formation_energy_eV_per_atom": -0.769, "energy_above_hull_meV_per_atom": 43, "cohesive_energy_eV_per_atom": 4.34, "band_gap_eV": 0.0, "states_at_fermi_level_per_eV_per_atom": 0.55, "unenhanced_sommerfeld_coefficient_mJ_per_K2_per_mol_of_atoms": 1.29, "density_g_per_cm3": 10.53, "volume_Å3_per_atom": 21.19, "magnetic_order": "none", "formation_energy_with_spin_orbit_eV_per_atom": -0.797, "band_gap_with_spin_orbit_eV": 0.0, "states_at_fermi_level_with_spin_orbit_per_eV_per_atom": 0.55, "dimensions_of_bonding": 3, "is_polar": false, "nearest_neighbours_Å": {"Au–Al": 2.51, "La–Au": 3.15}, "neighbours": {"La": "10 Au at 3.15 to 3.51 Å and 6 Al at 3.37 to 3.63 Å", "Au1": "4 Al at 2.57 Å, 4 Au (2 at 3.19 and 2 at 3.24 Å) and 4 La at 3.40 Å", "Au2": "3 Al (2 at 2.58 and 1 at 2.98 Å), 5 Au (2 at 2.85, 2 at 3.19 and 1 at 3.24 Å) and 4 La (2 at 3.39 and 2 at 3.51 Å) [distorted cuboctahedron]", "Au3": "3 Al (1 at 2.51 and 2 at 2.62 Å), 2 Au at 2.85 Å and 4 La (1 at 3.15, 1 at 3.41 and 2 at 3.42 Å)", "Al1": "6 Au (4 at 2.62 and 2 at 2.98 Å), 2 Al at 3.19 Å and 4 La at 3.63 Å [distorted cuboctahedron]", "Al2": "5 Au (1 at 2.51, 2 at 2.57 and 2 at 2.58 Å) and 4 La (1 at 3.37, 2 at 3.45 and 1 at 3.50 Å)"}, "lowest_mixture_of_other_formulas": [{"formula": "La2Au6Al3", "space_group": "R-3c", "share_of_atoms": 0.55, "formation_energy_eV_per_atom": -0.79, "structure_is_by_analogy": true}, {"formula": "LaAu2Al2", "space_group": "P4/nmm", "share_of_atoms": 0.375, "formation_energy_eV_per_atom": -0.83, "structure_is_by_analogy": true}, {"formula": "LaAu2", "space_group": "Imma", "share_of_atoms": 0.075, "formation_energy_eV_per_atom": -0.883, "structure_is_from": "the Materials Project"}], "energy_above_that_mixture_meV_per_atom": 43}, "structure": {"cell": {"a": 10.684, "b": 12.429, "c": 6.383}, "sites": [["La", "8j", 0.2362, 0.1314, 0], ["Au", "4a", 0, 0, 0.25], ["Au", "8g", 0, 0.2605, 0.25], ["Au", "8j", 0.1533, 0.3967, 0], ["Al", "4b", 0.5, 0, 0.25], ["Al", "8j", 0.1138, 0.8703, 0]], "relaxed_in": "r²SCAN", "before_relaxation": {"source": "a calculated one from the Alexandria database", "space_group": "Ibam", "cell": {"a": 10.794, "b": 12.555, "c": 6.356}, "sites": [["La", "8j", 0.2337, 0.1325, 0], ["Au", "4a", 0, 0, 0.25], ["Au", "8g", 0, 0.2639, 0.25], ["Au", "8j", 0.1566, 0.3992, 0], ["Al", "4b", 0.5, 0, 0.25], ["Al", "8j", 0.1126, 0.8686, 0]]}}, "notes_on_the_results": {"notes": ["The relaxed crystal is itself among the listed phases, one from Alexandria.", "No lower state came from starting with parallel or opposed spins."]}, "run_times": {"relaxation_and_ground_state": ["The learned potential PET-MAD, first guess at the structure, which DFT may not use (20 atoms): 12 s on 4 vCPUs (Intel Xeon).", "Our DFT code, r²SCAN single point, 2 runs (20 atoms): 23 s (24 k-points, spin-polarised) and 28 s (96 k-points, light settings) on 4 vCPUs (AMD EPYC).", "Our DFT code, r²SCAN single point, 9 runs: from 11 s (20 atoms, 96 k-points, spin-polarised, light settings) to 55 s (40 atoms, 48 k-points, spin-polarised, light settings) on 16 vCPUs, summing to 3.6 min.", "Our DFT code, r²SCAN relaxation, 2 runs (20 atoms): 15 s (96 k-points, 6 steps) and 36 s (256 k-points, 5 steps) on 16 vCPUs (AMD EPYC).", "Our DFT code, r²SCAN single point with band energies (20 atoms, 144 k-points, bands at 117 k-points): 29 s on 16 vCPUs (AMD EPYC).", "Our DFT code, r²SCAN single point with density of states (20 atoms, 45 k-points, 360-point k-mesh for the density of states): 16 s on 16 vCPUs (AMD EPYC).", "Our DFT code, r²SCAN+SOC single point with density of states (20 atoms, 45 k-points, 360-point k-mesh for the density of states): 44 s on 16 vCPUs (AMD EPYC).", "Together these used 1.7 vCPU-hours."]}}